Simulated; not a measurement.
{"formula": "HfTiFeCo", "space_group": "F-43m", "property": "relaxed structure and formation energy", "method": {"name": "r²SCAN", "program": "dft", "known_error": "On magnetic metals in our tests, it missed measured formation enthalpies by 0.08 eV per atom and volumes by 2% on average. Its competing phases and elements may have used any of our builds. Put on one zero, their energies agreed within 0.13 meV per atom in nine of ten, but about one magnetic run in fifty ended in another state."}, "notes": ["A learned potential took the relaxation's first steps, and DFT finished it. No distortion of lower symmetry was looked for, except any that an order of spins or orbitals brings, so the crystal may be unstable against one.", "The values with spin–orbit coupling rest on a further run, with no atom moved and the spins started along c. All the others leave it out.", "The hull is built from a list of measured and predicted phases of these elements, in the same method. Most of those were relaxed by a learned potential and then loosely by DFT, which in a few left the potential's cell as it was.", "In our tests the cohesive energies of 22 transition metals missed by 0.4 eV per atom on average, and a compound carries its elements' errors in proportion.", "The states at the Fermi level are averaged over about 0.1 eV.", "Our list of phases has no other structure of this formula, so none was compared.", "r²SCAN puts the magnetic metals Cr, Fe and Co too low in energy beside many of their compounds, so one that has been made can seem unstable, most of all where that element is among its competing phases. In our tests, the formation energies of CoSb, Co₂P, Zr₂Co, HfCo₂, FeGe, FeSi and Cr₃Si lay about 0.1 to 0.2 eV per atom above measured ones, but those of Pt's alloys with Cr or Fe (CrPt₃, FePt, FePt₃ and Fe₃Pt) lay about as far below.", "r²SCAN can give a metal moments that are too large, or that the real one lacks, and can choose the wrong order."], "structure": {"cell": {"a": 6.148}, "sites": [["Hf", "4a", 0, 0, 0], ["Ti", "4b", 0.5, 0.5, 0.5], ["Fe", "4c", 0.25, 0.25, 0.25], ["Co", "4d", 0.75, 0.75, 0.75]], "relaxed_in": "r²SCAN", "before_relaxation": {"source": "a calculated one from the Alexandria database", "space_group": "F-43m", "cell": {"a": 6.131}, "sites": [["Hf", "4a", 0, 0, 0], ["Ti", "4b", 0.5, 0.5, 0.5], ["Fe", "4c", 0.25, 0.25, 0.25], ["Co", "4d", 0.75, 0.75, 0.75]]}}, "values": {"formation_energy_eV_per_atom": -0.272, "energy_above_hull_meV_per_atom": 48, "cohesive_energy_eV_per_atom": 5.38, "band_gap_eV": 0.0, "states_at_fermi_level_per_eV_per_atom": 0.38, "unenhanced_sommerfeld_coefficient_mJ_per_K2_per_mol_of_atoms": 0.9, "density_g_per_cm3": 9.75, "volume_Å3_per_atom": 14.53, "magnetic_order": "ferrimagnetic", "kind_of_order_is_decided_in_this_method": true, "net_moment_μB_per_formula_unit": 1.09, "formation_energy_with_spin_orbit_eV_per_atom": -0.28, "band_gap_with_spin_orbit_eV": 0.0, "states_at_fermi_level_with_spin_orbit_per_eV_per_atom": 0.39, "dimensions_of_bonding": 3, "is_polar": false, "nearest_neighbours_Å": {"Hf–Fe": 2.66, "Ti–Co": 2.66, "Ti–Fe": 2.66}, "neighbours": {"Hf": "4 Fe at 2.66 Å, 4 Co at 2.66 Å and 6 Ti at 3.07 Å", "Ti": "4 Fe at 2.66 Å, 4 Co at 2.66 Å and 6 Hf at 3.07 Å", "Fe": "4 Hf at 2.66 Å, 4 Ti at 2.66 Å and 6 Co at 3.07 Å", "Co": "4 Ti at 2.66 Å, 4 Hf at 2.66 Å and 6 Fe at 3.07 Å"}, "lowest_mixture_of_other_formulas": [{"formula": "HfCo", "space_group": "Pm-3m", "share_of_atoms": 0.5, "formation_energy_eV_per_atom": -0.412, "structure_is_from": "the Materials Project"}, {"formula": "TiFe", "space_group": "Pm-3m", "share_of_atoms": 0.5, "formation_energy_eV_per_atom": -0.228, "structure_is_from": "the Materials Project"}], "energy_above_that_mixture_meV_per_atom": 48}, "notes_on_the_results": {"notes": ["The formation energy is relative to hcp Hf, ω-Ti (lower in r²SCAN than its usual form), ferromagnetic bcc Fe and ferromagnetic fcc Co (lower in r²SCAN than its usual form)."]}, "run_times": {"relaxation_and_ground_state": ["The learned potential PET-OMat, first guess at the structure, which DFT may not use (4 atoms): 7 s on 4 vCPUs (Intel Xeon).", "r²SCAN single point, 4 runs (spin-polarised): from 7 s (4 atoms, 6×6×6 k-mesh) to 78 s (8 atoms, 512 k-points, light settings) on 4 vCPUs (AMD EPYC), summing to 1.8 min.", "r²SCAN relaxation (4 atoms, 9×9×9 k-mesh, spin-polarised, 5 steps): 12 s on 4 vCPUs (AMD EPYC).", "r²SCAN relaxation, 2 runs (spin-polarised, 5 steps): 10 s (4 atoms, 15×15×15 k-mesh) and 15 s (8 atoms, 360 k-points) on 16 vCPUs (AMD EPYC).", "r²SCAN single point, 16 runs: from 4 s (4 atoms, 9×9×9 k-mesh, light settings) to 64 s (8 atoms, 512 k-points, spin-polarised, light settings) on 4 vCPUs (AMD EPYC), summing to 4.3 min.", "r²SCAN single point with band energies (4 atoms, 15×15×15 k-mesh, bands at 132 k-points, spin-polarised): 24 s on 4 vCPUs (AMD EPYC).", "r²SCAN single point with density of states (4 atoms, 13×13×13 k-mesh, spin-polarised): 17 s on 4 vCPUs (AMD EPYC).", "r²SCAN+SOC single point with density of states (4 atoms, 13×13×13 k-mesh): 46 s on 16 vCPUs (AMD EPYC).", "Together these used 47 vCPU-minutes."]}}